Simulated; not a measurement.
{"formula": "CsRb2NpCl8", "space_group": "P2/m", "property": "relaxed structure and formation energy", "method": {"name": "r²SCAN+rVV10", "program": "dft", "known_error": "On compounds of Pa to Cm in our tests, with or without rVV10, it missed over 50 measured formation enthalpies by 0.07 to 0.08 eV per atom and 147 volumes by 2.2% on average."}, "notes": ["A learned potential took the relaxation's first steps, and DFT finished it. No distortion of lower symmetry was looked for, except any that an order of spins or orbitals brings, so the crystal may be unstable against one.", "The values with spin–orbit coupling rest on a further run, with no atom moved and the spins started along c. All the others leave it out. With Pa to Cm we haven't tested the coupling's effect on the formation energy against measurement, and it can differ much between functionals and between programs.", "The hull is built from a list of measured and predicted phases of these elements, in the same method. Most of those were relaxed by a learned potential and then loosely by DFT, which in a few left the potential's cell as it was.", "In our tests the cohesive energies of Th to Cm missed by up to 1 eV per atom.", "The states at the Fermi level are averaged over about 0.1 eV.", "A label such as Cl1 counts that element's sites, in the structure's order.", "The formation energy is relative to bcc Cs, bcc Rb, α-Np and Cl₂ molecules.", "Our list of phases has no other structure of this formula, so none was compared.", "A partly filled 5f shell has several states in r²SCAN, and a calculation can end in one that is up to 0.1 eV per atom above the lowest, with another gap and another ranking of the magnetic orders.", "The moments on neptunium are the spins alone, without the orbital moment, which opposes the spin and is usually as large or larger. The real moments on neptunium, and their order, may be quite different, or they may vanish.", "Neptunium has no stable isotope, so this crystal is radioactive.", "r²SCAN+rVV10 can give a metal moments that are too large, or that the real one lacks, and can choose the wrong order."], "structure": {"cell": {"a": 6.29, "b": 10.202, "c": 6.701, "beta": 98.05}, "sites": [["Cs", "1a", 0, 0, 0], ["Rb", "2l", 0.5, 0.2561, 0.5], ["Np", "1b", 0, 0.5, 0], ["Cl", "2m", 0.4777, 0, 0.7762], ["Cl", "2n", 0.3759, 0.5, 0.2091], ["Cl", "4o", 0.0977, 0.3132, 0.7671]], "relaxed_in": "r²SCAN+rVV10", "before_relaxation": {"source": "a calculated one from the Alexandria database", "space_group": "P2/m", "cell": {"a": 6.212, "b": 10.483, "c": 7.377, "beta": 101.91}, "sites": [["Cs", "1a", 0, 0, 0], ["Rb", "2l", 0.5, 0.2428, 0.5], ["Np", "1b", 0, 0.5, 0], ["Cl", "2m", 0.4554, 0, 0.7475], ["Cl", "2n", 0.3844, 0.5, 0.2042], ["Cl", "4o", 0.0935, 0.3242, 0.7891]]}}, "values": {"formation_energy_eV_per_atom": -2.068, "energy_above_hull_meV_per_atom": 114, "cohesive_energy_eV_per_atom": 3.56, "band_gap_eV": 0.0, "states_at_fermi_level_per_eV_per_atom": 0.47, "unenhanced_sommerfeld_coefficient_mJ_per_K2_per_mol_of_atoms": 1.1, "density_g_per_cm3": 3.22, "volume_Å3_per_atom": 35.48, "magnetic_order": "ferromagnetic", "kind_of_order_is_decided_in_this_method": true, "net_moment_μB_per_formula_unit": 3.42, "formation_energy_with_spin_orbit_eV_per_atom": -2.065, "band_gap_with_spin_orbit_eV": 0.0, "states_at_fermi_level_with_spin_orbit_per_eV_per_atom": 0.59, "dimensions_of_bonding": 3, "is_polar": false, "nearest_neighbours_Å": {"Np–Cl": 2.57, "Cl–Cl": 2.97, "Rb–Cl": 3.19, "Cs–Cl": 3.41}, "neighbours": {"Cs": "8 Cl (2 at 3.41, 2 at 3.54 and 4 at 3.65 Å)", "Rb": "8 Cl (6 at 3.19 to 3.35 and 2 at 3.97 Å)", "Np": "6 Cl (2 at 2.57 and 4 at 2.59 Å) [NpCl₆ octahedron, angles 85 to 95°]", "Cl1": "1 Cl at 2.97 Å, 2 Rb at 3.22 Å and 2 Cs at 3.41 and 3.54 Å", "Cl2": "1 Np at 2.57 Å and 2 Rb at 3.19 Å", "Cl3": "1 Np at 2.59 Å, 2 Rb at 3.35 and 3.97 Å and 1 Cs at 3.65 Å"}, "lowest_mixture_of_other_formulas": [{"formula": "Cs2NpCl6", "space_group": "P-3m1", "share_of_atoms": 0.375, "formation_energy_eV_per_atom": -2.399, "structure_is_by_analogy": true}, {"formula": "Rb2NpCl6", "space_group": "P6_3mc", "share_of_atoms": 0.375, "formation_energy_eV_per_atom": -2.336, "structure_is_by_analogy": true}, {"formula": "RbCl3", "space_group": "Pnma", "share_of_atoms": 0.167, "formation_energy_eV_per_atom": -1.3, "structure_is_by_analogy": true}, {"formula": "RbCl", "space_group": "Pm-3m", "share_of_atoms": 0.083, "formation_energy_eV_per_atom": -2.282, "structure_is_from": "the Materials Project"}], "energy_above_that_mixture_meV_per_atom": 114}, "notes_on_the_results": {"notes": ["The RbCl in the mixture lies 5 meV per atom below its usual form, which is in space group Fm-3m (COD 9009736).", "Its Fermi level lies about 0.6 eV below a gap of about 1.0 eV, with 1 hole between them for every 12 atoms. r²SCAN puts the filled 5f levels of neptunium too high and the empty ones too low, which can close a gap, and then makes its magnetic order unreliable. Such salts are usually insulators, so the real crystal may well have a gap."]}, "run_times": {"relaxation_and_ground_state": ["The learned potential PET-OMat, first guess at the structure, which DFT may not use (12 atoms): 9 s on 4 vCPUs (Intel Xeon).", "r²SCAN+rVV10 single point, 2 runs (12 atoms): 1.9 min (48 k-points, light settings) and 12 min (24 k-points, spin-polarised) on 4 vCPUs (Intel Xeon).", "r²SCAN+rVV10 single point, 20 runs (spin-polarised, light settings): from 17 s (12 atoms, 40 k-points) to 5.2 min (48 atoms, 12 k-points) on 16 vCPUs, summing to 24 min.", "r²SCAN+rVV10 relaxation, 6 runs (spin-polarised): from 3.8 min (12 atoms, 240 k-points, 2 steps) to 45 min (48 atoms, 60 k-points, 2 steps) on 16 vCPUs (Intel Xeon), summing to 1.7 h.", "r²SCAN+rVV10 single point with band energies, 2 runs (12 atoms, 240 k-points, spin-polarised): 84 s (bands at 201 k-points) and 2.1 min (bands at 20 k-points) on 16 vCPUs.", "r²SCAN+rVV10 single point with density of states (12 atoms, 48 k-points, 384-point k-mesh for the density of states, spin-polarised): 86 s on 16 vCPUs (Intel Xeon).", "r²SCAN+rVV10+SOC single point with density of states (12 atoms, 48 k-points, 384-point k-mesh for the density of states): 7.4 min on 16 vCPUs (Intel Xeon).", "Together these used 38 vCPU-hours."]}}